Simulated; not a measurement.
{"formula": "VFe6Al", "space_group": "P4/mmm", "property": "relaxed structure and formation energy", "method": {"name": "r²SCAN", "program": "dft", "known_error": "On magnetic metals in our tests, it missed measured formation enthalpies by 0.08 eV per atom and volumes by 2% on average. Its competing phases and elements may have used any of our builds. Put on one zero, their energies agreed within 0.13 meV per atom in nine of ten, but about one magnetic run in fifty ended in another state."}, "notes": ["A learned potential took the relaxation's first steps, and DFT finished it. No distortion of lower symmetry was looked for, except any that an order of spins or orbitals brings, so the crystal may be unstable against one.", "The hull is built from a list of measured and predicted phases of these elements, in the same method. Most of those were relaxed by a learned potential and then loosely by DFT, which in a few left the potential's cell as it was.", "In our tests the cohesive energies of 22 transition metals missed by 0.4 eV per atom on average, and a compound carries its elements' errors in proportion.", "The states at the Fermi level are averaged over about 0.1 eV.", "A label such as Fe1 counts that element's sites, in the structure's order.", "The formation energy is relative to bcc V, ferromagnetic bcc Fe and fcc Al.", "Our list of phases has no other structure of this formula, so none was compared.", "r²SCAN puts the magnetic metals Cr, Fe and Co too low in energy beside many of their compounds, so one that has been made can seem unstable, most of all where that element is among its competing phases. In our tests, the formation energies of CoSb, Co₂P, Zr₂Co, HfCo₂, FeGe, FeSi and Cr₃Si lay about 0.1 to 0.2 eV per atom above measured ones, but those of Pt's alloys with Cr or Fe (CrPt₃, FePt, FePt₃ and Fe₃Pt) lay about as far below.", "r²SCAN can give a metal moments that are too large, or that the real one lacks, and can choose the wrong order."], "values": {"formation_energy_eV_per_atom": -0.136, "energy_above_hull_meV_per_atom": 16, "cohesive_energy_eV_per_atom": 4.67, "band_gap_eV": 0.0, "states_at_fermi_level_per_eV_per_atom": 0.52, "unenhanced_sommerfeld_coefficient_mJ_per_K2_per_mol_of_atoms": 1.22, "density_g_per_cm3": 7.07, "volume_Å3_per_atom": 12.12, "magnetic_order": "ferrimagnetic", "kind_of_order_is_decided_in_this_method": true, "net_moment_μB_per_formula_unit": 12.94, "dimensions_of_bonding": 3, "is_polar": false, "nearest_neighbours_Å": {"Fe–Fe": 2.49, "V–Fe": 2.49, "Fe–Al": 2.52}, "neighbours": {"V": "14 Fe (8 at 2.49, 2 at 2.86 and 4 at 2.91 Å)", "Fe1": "8 Fe at 2.52 Å, 2 V at 2.86 Å and 4 Al at 2.91 Å", "Fe2": "8 Fe at 2.49 Å, 2 Al at 2.86 Å and 4 V at 2.91 Å", "Fe3": "2 V at 2.49 Å, 10 Fe at 2.49 to 2.92 Å and 2 Al at 2.52 Å", "Al": "14 Fe (8 at 2.52, 2 at 2.86 and 4 at 2.91 Å)"}, "lowest_mixture_of_other_formulas": [{"formula": "VFe7", "space_group": "I4/mmm", "share_of_atoms": 0.5, "formation_energy_eV_per_atom": -0.08, "structure_is_from": "our own calculations"}, {"formula": "Fe3Al", "space_group": "R-3m", "share_of_atoms": 0.25, "formation_energy_eV_per_atom": -0.188, "structure_is_from": "our own calculations"}, {"formula": "Fe2VAl", "space_group": "Fm-3m", "share_of_atoms": 0.25, "formation_energy_eV_per_atom": -0.264, "structure_is_from": "the Materials Project"}], "energy_above_that_mixture_meV_per_atom": 16}, "structure": {"cell": {"a": 4.115, "c": 5.728}, "sites": [["V", "1a", 0, 0, 0], ["Fe", "1b", 0, 0, 0.5], ["Fe", "1c", 0.5, 0.5, 0], ["Fe", "4i", 0, 0.5, 0.245], ["Al", "1d", 0.5, 0.5, 0.5]], "relaxed_in": "r²SCAN", "before_relaxation": {"source": "a calculated one from the Open Quantum Materials Database", "space_group": "P4/mmm", "cell": {"a": 4.016, "c": 5.753}, "sites": [["V", "1a", 0, 0, 0], ["Fe", "1b", 0, 0, 0.5], ["Fe", "1c", 0.5, 0.5, 0], ["Fe", "4i", 0, 0.5, 0.2429], ["Al", "1d", 0.5, 0.5, 0.5]]}}, "run_times": {"relaxation_and_ground_state": ["The learned potential PET-OMat, first guess at the structure, which DFT may not use (8 atoms): 10 s on 4 vCPUs (AMD EPYC).", "r²SCAN single point, 2 runs (8 atoms, spin-polarised): 17 s (96 k-points) and 32 s (360 k-points, light settings) on 4 vCPUs (AMD EPYC).", "r²SCAN relaxation, 2 runs (spin-polarised): 11 s (8 atoms, 392 k-points, 8 steps) and 27 s (16 atoms, 200 k-points, 6 steps) on 16 vCPUs (AMD EPYC).", "r²SCAN single point, 33 runs: from 6 s (8 atoms, 360 k-points, light settings) to 44 s (8 atoms, 360 k-points, spin-polarised, light settings) on 4 vCPUs (AMD EPYC), summing to 9.7 min.", "r²SCAN single point, 7 runs (16 atoms, spin-polarised): from 10 s (180 k-points, light settings) to 26 s (490 k-points) on 16 vCPUs (AMD EPYC), summing to 1.7 min.", "r²SCAN single point with band energies (8 atoms, 864 k-points, bands at 207 k-points, spin-polarised): 14 s on 16 vCPUs (AMD EPYC).", "Together these used 84 vCPU-minutes."]}}